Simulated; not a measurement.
{"material": "amorphous Ge₇Te₅₄S₃₉", "nominal_atomic_percent": {"Ge": 7.0, "S": 39.0, "Te": 54.0}, "how_its_cells_were_made": "A learned potential (a NEP) cooled 6 melts of about 100 atoms (starting temperature 1200 K) at 0.7 K/ps, under 0.3 GPa, and another, PET-MAD, annealed them. VASP, in r²SCAN+rVV10 without spin, then relaxed each glass's atoms and volume at 0 K. The melts were cooled under a load, which was chosen to bring six trial glasses near their measured densities. So fast a quench leaves more disorder than a real glass has, and the composition may really crystallise or unmix.", "cells": 6, "density": {"method": "The volume that VASP's r²SCAN+rVV10 gave after the learned potential's quench.", "known_error": "It was about 4% under the measured density in 32 chalcogenide glasses and films.", "g_per_cm3": 4.52}, "thermal_conductivity": {"method": "Calculated by the harmonic theory of Allen and Feldman, in r²SCAN+rVV10 without spin, by our plane-wave PAW DFT code. That relaxed each cell's atoms again at its volume, to 0.003 eV/Å, and found its force constants by perturbation theory, at 300 eV and Γ. They were interpolated to 4×4×4 wavevectors, with the long-ranged forces of the Born charges. Those forces are left out in cells 2, 3, 4 and 6, where the filled and empty levels at that k-point, which may be a defect's, lie within 0.5 eV, and the levels there are smeared by 0.05 eV. A mode's diffusivity sums its couplings to the others by the heat flux, and we gave that sum's delta function a Gaussian's standard deviation of 0.37 to 0.38 meV, which is four spacings of the lower half of the modes. The modes have Bose–Einstein statistics, and the structure is frozen at every temperature. Anharmonicity, the long free paths of sound waves, any electrons' heat and a film's interfaces are left out.", "known_error": "It usually reads low, and it failed its check on changes. For about 35 chalcogenide glasses and films at room temperature, it gave a median of about 0.75 of the measured value, and 0.6 to 1.15 for eight in ten. Most bulk selenides read about 0.7, as did Ge₂Sb₂Te₅, the best-measured film, while one laboratory's films and two Te-rich glasses mostly read high. It followed the changes among bulk Ge–Ga–Se glasses, but among like tellurides it did worse than assuming none. Other temperatures are unchecked, and many such glasses soften or crystallise below 600 K.", "numerical_tests": "In tests on about ten chalcogenide cells, another k-point moved the value at 300 K by up to 4%, and the recommended 500 eV by about 1% at most. Leaving out the Born charges' forces lowered it by 2 to 6%. VASP's force constants, with our own sum, gave 7% more in one cell. Twice the atoms moved GeSe₂'s by −1 ± 3%.", "cautions": ["Some of these results are doubtful; see the notes after them."], "at_300_k_w_per_m_k": 0.141, "its_standard_error_over_the_cells": 0.003, "by_cell_at_300_k_w_per_m_k": {"1": 0.13, "2": 0.151, "3": 0.139, "4": 0.144, "5": 0.143, "6": 0.137}, "thermal_diffusivity_at_300_k_mm2_per_s": 0.115, "by_temperature_w_per_m_k": {"100 K": 0.13, "150 K": 0.136, "200 K": 0.139, "250 K": 0.14, "300 K": 0.141, "400 K": 0.141, "500 K": 0.142, "600 K": 0.142}, "notes_on_the_results": {"cautions": ["In cells 1, 2, 3, 4 and 6, some interpolated modes away from Γ are imaginary, and are left out."]}}, "minimum_thermal_conductivity": {"method": "Cahill and Pohl's formula, for comparison, with the speeds of sound from Voigt's averages of VASP's r²SCAN+rVV10 elastic constants. For those a learned potential proposed how the ions follow a strain.", "known_error": "It reads high. For about 35 chalcogenides, the value at 300 K was a median 1.3 times the measured one, and 1.1 to 2.1 for eight in ten. Such cells' Young's moduli average about 14% under the measured ones, so the speeds are probably a little low.", "longitudinal_and_transverse_speeds_km_per_s": [2.27, 1.22], "at_300_k_w_per_m_k": 0.26, "at_high_temperature_w_per_m_k": 0.26}, "thermodynamics": {"method": "Our harmonic sums over the same r²SCAN+rVV10 modes of our DFT code, at constant volume.", "known_error": "They weren't checked against measurements. They leave out anharmonicity, expansion, the glass transition and the configurational entropy.", "heat_capacity_j_per_g_k": {"100 K": 0.201, "150 K": 0.235, "200 K": 0.254, "250 K": 0.264, "300 K": 0.271, "400 K": 0.278, "500 K": 0.281, "600 K": 0.283}, "vibrational_entropy_at_300_k_j_per_k_and_mole_of_atoms": 42.6, "zero_point_energy_mev_per_atom": 27.5}, "vibrations": {"method": "Our sums over the same harmonic r²SCAN+rVV10 modes and Allen–Feldman diffusivities of our DFT code, with the cells pooled. A participation ratio is 1 where all atoms share a mode's energy equally.", "known_error": "They weren't checked against measurements. In four cells of various glasses, VASP's wavenumbers agreed within about 5 cm⁻¹ (root mean square). So small a cell describes the lowest band poorly, and overstates a localised mode's participation ratio.", "columns": ["per cent of the modes", "their mean diffusivity in mm²/s", "per cent of the conductivity at 300 K", "their mean participation ratio at Γ", "per cent of the infrared intensity at Γ, by the Born charges of cells 1 and 5"], "by_wavenumber_per_cm": {"0 to 50": [19.7, 0.283, 51.6, 0.37, 4.5], "50 to 100": [25.7, 0.136, 32.1, 0.35, 11.6], "100 to 150": [17.5, 0.066, 10.4, 0.23, 15.5], "150 to 200": [13.5, 0.036, 4.2, 0.15, 14.6], "200 to 250": [3.2, 0.016, 0.4, 0.05, 7.2], "250 to 300": [4.8, 0.015, 0.6, 0.04, 10.9], "300 to 350": [6.7, 0.007, 0.4, 0.04, 10.1], "350 to 400": [4.9, 0.008, 0.3, 0.06, 14.7], "400 to 450": [2.4, 0.005, 0.1, 0.05, 9.9], "450 to 500": [1.0, 0.001, 0.0, 0.02, 0.9], "500 to 550": [0.4, 0.0, 0.0, 0.02, 0.1], "550 to 600": [0.1, 0.0, 0.0, 0.02, 0.0]}}, "run_times": ["r²SCAN+rVV10 relaxation, perturbation theory with a field and Allen–Feldman sums in our DFT code, 2 runs (100 atoms): 979 to 1,053 s each on 16 vCPUs (AMD EPYC).", "r²SCAN+rVV10 relaxation, perturbation theory and Allen–Feldman sums in our DFT code, 4 runs (100 atoms): 630 to 1,028 s each on 16 vCPUs (AMD EPYC)."]}